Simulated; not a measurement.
{"formula": "Ga2AsP", "space_group": "I-42d", "property": "point defect", "of": {"defect": "Mg on Ga's site"}, "method": {"name": "r²SCAN supercell at one k-point, searched from several starting structures in PBEsol, corrected for its size, and set against HSE06's band edges", "program": "VASP 6.6.1, with our DFT code for the band edges and the permittivity, and pydefect 0.10.1 for the correction", "known_error": "Twenty-four acceptors' levels were 0.26 eV from measured ones on average, and mostly too deep; formation energies were 0.5 eV off for Schottky and Frenkel pairs, nearly all in halides, and a like calculation of neutral oxygen vacancies was 0.8 eV off."}, "notes": ["Charges from +1 to −1 were calculated, in a supercell of 48 atoms whose images lie 10.4 Å apart. There, at one mean-value k-point, away from Γ, VASP relaxed eight defect structures with PBEsol, and then, with r²SCAN, the best at each charge that the defect held. A relaxation stops, often at its first step in the second functional, once it is predicted to gain under 4 meV more in the first or 8 meV in the second, and that gain is counted. One that runs out of steps may have up to 50 meV left. The size correction (after Kumagai and Oba) uses a static permittivity of 12.3 to 12.4 by axis.", "Only the nearest neighbours are listed, so longer bonds may be left out.", "The remaining notes are on the crystal's structure and ground state.", "The gap in r²SCAN is typically 20 to 30% too narrow, by our tests."], "caution": "Some of these results are doubtful; see the notes after them.", "structure": {"cell": {"a": 5.558, "c": 11.104}, "sites": [["Ga", "8d", 0.2621, 0.25, 0.125], ["As", "4a", 0, 0, 0], ["P", "4b", 0, 0, 0.5]], "relaxed_in": "r²SCAN", "starting_structure": "a calculated one from the Alexandria database"}, "values": {"host_band_gap_eV": 2.05, "stable_charges": [0, -1], "transition_levels": [{"charges": "0/-1", "above_valence_band_eV": 0.04, "below_conduction_band_eV": 2.02, "kind": "shallow acceptor"}], "formation_energy_with_fermi_level_at_valence_band_top_eV": {"0": 1.25, "-1": 1.29}, "formation_energy_with_fermi_level_in_mid_gap_eV": 0.26, "growth_for_these_energies": {"favours_the_defect": "most", "chemical_potentials_from_elements_at_0_K_eV": {"Mg": -1.28, "Ga": -0.85}, "in_equilibrium_with": ["solid GaAs from the Materials Project", "solid Mg₃As₂ from the Materials Project", "solid MgAs₄ from the Materials Project"]}}, "ground_state": {"method": "r²SCAN", "program": "our DFT code", "energy_above_hull_meV_per_atom": 3, "magnetic_order": "none"}, "notes_on_the_results": {"notes": ["Aligned by the mean electrostatic potential, HSE06's valence-band top lies 0.20 eV below r²SCAN's, and its conduction-band bottom 0.22 eV above r²SCAN's, whose gap is 1.63 eV with the supercell's settings. Unless it is said below, a deep level stays put while those edges move, so its depth changes by that edge's shift.", "The level (0/−1) is shallow: no deeper state of its hole was found by a search that began in PBEsol, and a hydrogen-like model with a calculated band mass of 0.4 free-electron masses binds it by roughly 0.036 eV.", "At a charge of −1, it has 2 P at 2.45 Å and 2 As at 2.53 Å, where Ga had 2 P at 2.37 Å and 2 As at 2.45 Å.", "These energies put the crystal 3 meV per atom above its competing phases of other formulas, which is within the functional's error, so it is taken as level with them, which narrows the chemical potentials' range or fixes them.", "With the Fermi level at the valence-band top, the formation energy is 3.02 eV at a charge of +1. By these runs that charge is never stable, and in a larger cell the defect may not keep it.", "With the Fermi level less than 0.76 eV below the conduction-band bottom its energy is below zero, so it would form until it had pushed the Fermi level back.", "The remaining notes are on the crystal's structure and ground state.", "An estimate puts this formula's other structure higher. It rests on a stored DFT result in our DFT code's r²SCAN+rVV10, shifted by a fit to the scale of our DFT code's r²SCAN. Only the shift depends on a structure that a learned potential relaxed."]}, "run_times": {"this_property": ["Our DFT code, r²SCAN single point (8 atoms, 75 k-points): 8 s on 4 vCPUs (Intel Xeon).", "Our DFT code, HSE06 single point with band energies (8 atoms, 75 k-points, bands at 3 k-points): 26 s on 16 vCPUs (AMD EPYC).", "Our DFT code, r²SCAN single point with band energies (8 atoms, 147 k-points, bands at 4 k-points): 10 s on 4 vCPUs (Intel Xeon).", "Our DFT code, r²SCAN DFPT Γ-point phonons, permittivity and Born charges with their ground state (8 atoms, 5×5×5 k-mesh, 8×8×8 k-mesh for the density and further k-points of its own for the field's response): 42 s on 16 vCPUs (AMD EPYC).", "pydefect, finite-size charge corrections, 7 runs: 2 to 5 s each on 4 vCPUs (Intel Xeon), summing to 22 s.", "Its runs, timed or not, include those on the perfect crystal, and any on an element, but not those behind its hull of competing phases."]}}